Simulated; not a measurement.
{"material": "amorphous Si₇₆Al₁₇Zr₇ oxynitride with 73% N", "family": "silicate glasses and oxynitrides", "design": {"base": "Si", "second": "Al", "second_percent": 17, "third": "Zr", "third_percent": 7, "fourth": null, "fourth_percent": 0, "nitrogen": 73}, "nominal_atomic_percent": {"Al": 7.07, "N": 42.62, "O": 15.76, "Si": 31.63, "Zr": 2.91}, "method": "One cell of this glass, which learned potentials quenched from the melt and DFT then relaxed. One cell's values scatter about the glass's. Springs kept the hot anions from pairing. So fast a quench leaves more disorder than a real glass has, and the composition may really crystallise or unmix. VASP then calculated the cells in r²SCAN+rVV10 at one k-point, without spin. A cell counts as relaxed if no force is over 0.15 eV/Å. A learned potential proposes how the ions follow a strain or a field, and directions in which it slides are pinned. That can leave one cell's modulus a fifth too high. The moduli are Voigt's averages, an upper bound. Neighbours are counted within 1.32 times the cation's usual distance to its three nearest anions, and their means are over the cations. The mean bond length averages each kind of bond's median. The formation energy is from the elements' crystals and molecules, whose runs had their own cutoff and k-meshes, with no correction. The electrons' responses are plain r²SCAN's. The spectrum is of independent electrons on a finer mesh, with the empty bands raised by HSE06's shift. Tauc's line is fitted where α is 30,000 to 200,000 per cm, and no gap is given where it ends well below the cells' lowest transitions. The index is at 633 nm, from ε∞ in a finite field, with that spectrum's dispersion.", "check_against_measurements": {"summary": "Against measurements on dense films and bulk glasses of oxides and oxynitrides, this method's mean error, and its root-mean-square error in a change, were: density 1% low and 5% (45 cases); Young's modulus 18% low and 21% (29 cases); index 1% high and 3% (34 cases); dielectric constant κ 3% low and 37% (76 cases); Tauc gap 13% low and 23% (31 cases, and 1 with no value). Over amorphous materials of all sorts, they were 1% high and 2% for 50 bond lengths, and 1% high and 13% for 53 coordination numbers. No formation energy or thermal conductivity was compared.", "properties": {"density": {"bar": "met", "least_change_taken_as_resolved": "12%"}, "Young's modulus": {"bar": "missed, with an error in a change of 21% (23% among films), against a bar of 11% and 64% for predicting no change", "least_change_taken_as_resolved": "26%"}, "refractive index": {"bar": "missed, with an error in a change of 4.1% among films, against a bar of 3.5% and 19% for predicting no change", "least_change_taken_as_resolved": "7%"}, "dielectric constant κ": {"bar": "missed, with an error in a change of 37% (45% among films), against a bar of 15% and 90% for predicting no change", "least_change_taken_as_resolved": "45%"}, "Tauc gap": {"bar": "missed, with an error in a change of 23%, against a bar of 9% and 39% for predicting no change", "least_change_taken_as_resolved": "26%"}, "mean bond length": {"bar": "missed, with an error in a change of 2.7% among films, against a bar of 2% and 22% for predicting no change", "least_change_taken_as_resolved": "4%"}, "mean coordination number": {"bar": "missed, with an error in a change of 13% (15% among films), against a bar of 10% and 69% for predicting no change", "least_change_taken_as_resolved": "17%"}}}, "atoms_in_the_cell": {"Al": 7, "N": 43, "O": 16, "Si": 32, "Zr": 3}, "density_g_per_cm3": 3.202, "youngs_modulus_gpa": 209.397, "mean_coordination": 4.19, "mean_bond_length_angstrom": 1.792, "formation_energy_ev_per_atom": -1.635, "static_dielectric_constant": 8.78, "refractive_index": 1.976, "tauc_gap_ev": 4.01, "bulk_modulus_gpa": 147.41, "shear_modulus_gpa": 82.88, "electronic_dielectric_constant": 3.791, "hse06_gap_between_levels_at_gamma_ev": 4.294, "failures": [], "structure_from_the_learned_potential": {"cubic_cell_side_angstrom": 10.489, "positions_angstrom": {"Al": [[2.926, 6.462, 6.711], [6.078, 6.465, 7.642], [8.242, 1.129, 10.335], [2.508, 3.861, 4.471], [5.913, 1.113, 6.329], [8.543, 0.015, 5.349], [3.504, 3.557, 10.478]], "N": [[1.279, 4.413, 3.151], [0.755, 7.142, 3.581], [3.429, 10.465, 9.219], [10.353, 4.954, 9.277], [9.562, 2.407, 9.927], [6.589, 6.284, 1.95], [2.585, 8.055, 5.646], [3.736, 3.444, 6.071], [0.708, 0.514, 9.164], [9.717, 8.92, 5.341], [4.607, 3.855, 1.618], [9.687, 3.698, 7.242], [3.618, 7.298, 3.055], [9.819, 6.253, 6.609], [8.441, 0.154, 1.336], [7.097, 10.052, 6.392], [1.524, 3.216, 0.493], [7.783, 7.741, 7.636], [5.673, 1.413, 8.067], [1.82, 5.086, 7.332], [5.739, 9.154, 3.978], [8.412, 10.331, 8.992], [7.404, 3.219, 2.595], [6.054, 5.939, 9.729], [4.151, 9.75, 1.644], [4.592, 10.049, 6.521], [2.701, 2.381, 3.129], [9.273, 5.181, 2.512], [6.205, 2.446, 5.18], [6.388, 4.863, 6.658], [4.47, 7.469, 0.341], [2.073, 2.432, 8.422], [8.114, 0.844, 3.836], [8.818, 7.973, 2.578], [9.191, 3.464, 4.759], [2.891, 5.24, 10.012], [0.124, 9.9, 2.851], [1.929, 0.016, 6.682], [10.367, 8.918, 7.733], [10.12, 8.934, 0.219], [9.889, 0.979, 6.157], [10.166, 2.266, 2.486], [4.235, 6.703, 7.937]], "O": [[6.745, 2.07, 0.012], [1.979, 8.306, 1.197], [7.527, 3.651, 8.816], [2.762, 5.697, 4.976], [4.989, 3.571, 9.488], [7.321, 8.293, 0.361], [1.3, 2.987, 5.76], [0.803, 6.009, 1.052], [5.737, 7.46, 5.893], [5.146, 4.813, 4.298], [3.865, 1.728, 0.712], [5.899, 9.286, 8.771], [7.651, 6.301, 4.326], [5.29, 1.312, 2.953], [3.325, 10.295, 4.224], [1.77, 0.302, 0.955]], "Si": [[5.335, 3.915, 5.676], [2.376, 3.49, 7.064], [1.286, 2.945, 2.283], [6.21, 2.64, 9.056], [2.374, 7.122, 4.221], [9.175, 3.653, 8.902], [10.137, 2.651, 5.92], [4.849, 10.402, 8.285], [4.634, 10.161, 3.232], [6.869, 2.002, 3.661], [1.248, 4.996, 10.379], [8.603, 8.958, 1.124], [0.18, 5.172, 7.582], [3.069, 9.676, 5.728], [4.116, 2.397, 2.271], [0.861, 9.462, 1.31], [10.018, 9.747, 9.192], [8.121, 6.414, 2.749], [6.169, 7.138, 0.456], [2.122, 0.671, 8.259], [4.207, 6.274, 9.562], [9.047, 3.528, 3.058], [0.75, 2.166, 9.732], [0.43, 5.731, 2.602], [3.335, 0.204, 0.47], [5.844, 9.064, 5.65], [10.11, 8.445, 3.663], [9.328, 7.82, 6.892], [3.537, 8.1, 1.578], [0.273, 10.037, 6.466], [7.393, 9.35, 8.077], [9.37, 0.72, 2.632]], "Zr": [[6.373, 4.22, 0.916], [5.479, 6.697, 3.889], [8.263, 4.983, 5.852]]}}, "structure_relaxed_by_dft": {"cubic_cell_side_angstrom": 10.48, "positions_angstrom": {"Al": [[2.918, 6.458, 6.704], [6.068, 6.452, 7.638], [8.228, 1.118, 10.321], [2.511, 3.855, 4.48], [5.908, 1.09, 6.312], [8.536, 0.017, 5.342], [3.494, 3.561, 10.471]], "N": [[1.276, 4.414, 3.166], [0.752, 7.135, 3.588], [3.421, 10.455, 9.203], [10.338, 4.958, 9.28], [9.555, 2.399, 9.935], [6.576, 6.282, 1.955], [2.578, 8.052, 5.643], [3.727, 3.429, 6.071], [0.698, 0.513, 9.14], [9.71, 8.917, 5.331], [4.6, 3.869, 1.61], [9.671, 3.688, 7.256], [3.616, 7.303, 3.049], [9.805, 6.24, 6.599], [8.436, 0.147, 1.334], [7.1, 10.03, 6.384], [1.525, 3.231, 0.498], [7.779, 7.729, 7.631], [5.668, 1.409, 8.048], [1.816, 5.087, 7.333], [5.748, 9.161, 3.966], [8.411, 10.316, 8.984], [7.4, 3.214, 2.581], [6.039, 5.928, 9.719], [4.148, 9.757, 1.637], [4.592, 10.023, 6.518], [2.705, 2.387, 3.135], [9.258, 5.182, 2.505], [6.204, 2.428, 5.171], [6.389, 4.842, 6.656], [4.471, 7.472, 0.34], [2.065, 2.433, 8.427], [8.108, 0.842, 3.827], [8.809, 7.97, 2.58], [9.186, 3.466, 4.756], [2.89, 5.242, 10.0], [0.128, 9.896, 2.846], [1.929, 0.025, 6.665], [10.367, 8.901, 7.721], [10.115, 8.927, 0.219], [9.875, 0.982, 6.151], [10.16, 2.268, 2.48], [4.229, 6.707, 7.926]], "O": [[6.719, 2.034, 0.01], [1.983, 8.313, 1.184], [7.512, 3.663, 8.856], [2.787, 5.694, 4.967], [4.972, 3.563, 9.478], [7.332, 8.266, 0.348], [1.292, 2.996, 5.768], [0.801, 6.011, 1.059], [5.732, 7.441, 5.876], [5.15, 4.764, 4.286], [3.851, 1.743, 0.707], [5.899, 9.278, 8.776], [7.638, 6.292, 4.328], [5.29, 1.325, 2.938], [3.328, 10.289, 4.214], [1.756, 0.325, 0.938]], "Si": [[5.331, 3.888, 5.682], [2.372, 3.494, 7.073], [1.287, 2.95, 2.29], [6.193, 2.631, 9.048], [2.376, 7.121, 4.216], [9.165, 3.659, 8.926], [10.124, 2.653, 5.921], [4.846, 10.387, 8.28], [4.639, 10.16, 3.221], [6.866, 1.997, 3.647], [1.253, 5.004, 10.373], [8.6, 8.943, 1.122], [0.179, 5.168, 7.582], [3.069, 9.671, 5.718], [4.111, 2.409, 2.264], [0.862, 9.463, 1.305], [10.014, 9.726, 9.18], [8.107, 6.417, 2.749], [6.166, 7.127, 0.454], [2.112, 0.676, 8.243], [4.2, 6.277, 9.551], [9.042, 3.53, 3.052], [0.752, 2.159, 9.737], [0.428, 5.727, 2.606], [3.33, 0.213, 0.463], [5.849, 9.046, 5.632], [10.104, 8.444, 3.657], [9.323, 7.808, 6.882], [3.538, 8.105, 1.572], [0.274, 10.031, 6.458], [7.39, 9.335, 8.075], [9.363, 0.722, 2.626]], "Zr": [[6.369, 4.208, 0.901], [5.447, 6.656, 3.89], [8.257, 4.976, 5.843]]}}, "run_times": ["melt and quench on the learned potential PET-MAD-S 1.6 (with VASP's single points, to correct its pressure), 6 runs (101 to 103 atoms): 5,178 to 6,531 s each on 4 vCPUs (AMD EPYC).", "r²SCAN+rVV10 relaxation in VASP, 6 runs (101 to 103 atoms): 173 to 356 s each on 16 vCPUs (AMD EPYC).", "r²SCAN response to a field in VASP, 4 runs (101 atoms): 612 to 1,602 s each on 16 vCPUs (AMD EPYC, Intel Xeon).", "r²SCAN+rVV10 force constants in VASP, 4 runs (101 atoms): 291 to 607 s each on 16 vCPUs (AMD EPYC).", "r²SCAN+rVV10 elastic constants in VASP, 6 runs (101 to 103 atoms): 608 to 950 s each on 16 vCPUs (AMD EPYC, Intel Xeon).", "HSE06 levels in VASP, 4 runs (101 atoms): 140 to 213 s each on 16 vCPUs (AMD EPYC).", "r²SCAN optical spectrum in VASP, 4 runs (101 atoms): 253 to 866 s each on 16 vCPUs (AMD EPYC)."]}